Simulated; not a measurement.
{"formula": "Ti5C4O", "space_group": "Immm", "property": "electric field gradients and quadrupole couplings", "method": {"name": "r²SCAN", "program": "dft", "known_error": "In our tests on 74 crystals, 83 quadrupole couplings of various elements lay typically 10% from the measured ones, and within 25% four times in five, though small ones can be far off."}, "notes": ["The gradients are for atoms at rest. Vzz is the tensor's principal value of largest size. A coupling is the size of eQVzz/h, for the isotope's tabulated quadrupole moment Q (Stone, IAEA, INDC(NDS)-0833, 2021). A site's number counts its element's sites in the structure's order."], "caution": "Some of these results are doubtful; see the notes after them.", "values": {"sites": {"Ti1": {"Vzz_1e21_V_per_m2": 9.97, "asymmetry": 0.0, "Vzz_axis": "along b (towards a neighbouring O)", "isotope": "49Ti", "quadrupole_coupling_size_MHz": 59.5, "highest_NQR_line_MHz": 12.8}, "Ti2": {"Vzz_1e21_V_per_m2": 0.32, "asymmetry": 0.16, "Vzz_axis": "along c", "isotope": "49Ti", "quadrupole_coupling_size_MHz": 1.94, "highest_NQR_line_MHz": 0.415}, "Ti3": {"Vzz_1e21_V_per_m2": -4.22, "asymmetry": 0.48, "Vzz_axis": "along b (towards a neighbouring C)", "isotope": "49Ti", "quadrupole_coupling_size_MHz": 25.2, "highest_NQR_line_MHz": 5.28}, "C1": {"Vzz_1e21_V_per_m2": 0.12, "asymmetry": 0.84}, "C2": {"Vzz_1e21_V_per_m2": 0.59, "asymmetry": 0.58}, "O": {"Vzz_1e21_V_per_m2": 0.33, "asymmetry": 0.5, "isotope": "17O", "quadrupole_coupling_size_MHz": 0.207, "highest_NQR_line_MHz": 0.059}}}, "structure": {"cell": {"a": 3.054, "b": 4.308, "c": 15.296}, "sites": [["Ti", "2a", 0, 0, 0], ["Ti", "4i", 0, 0, 0.1993], ["Ti", "4i", 0, 0, 0.3927], ["C", "4j", 0.5, 0, 0.0981], ["C", "4j", 0.5, 0, 0.3019], ["O", "2d", 0.5, 0, 0.5]], "relaxed_in": "r²SCAN", "starting_structure": "a calculated one from the Alexandria database"}, "ground_state": {"method": "r²SCAN", "program": "dft", "energy_above_hull_meV_per_atom": 9, "magnetic_order": "none"}, "notes_on_the_results": {"notes": ["At C1, C2 and O, a coarser mesh of k-points may change the gradient by up to a quarter, or by 0.04 × 10²¹ V/m² where it is small.", "Where the asymmetry is near 1, Vzz's sign and axis say little."]}, "run_times": {"this_property": ["r²SCAN single point with electric field gradients, 2 runs (10 atoms): 12 s (1,875 k-points) and 18 s (3,840 k-points) on 16 vCPUs (AMD EPYC)."]}}